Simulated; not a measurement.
{"material": "amorphous SiO₂/largely crystalline HfO₂ with an oxide layer of 75% U and 25% Al", "family": "dipole layers between amorphous silica and largely crystalline hafnia", "design": {"dopant": "U", "codopant": "Al", "share": 25}, "added_cations_1e14_per_cm2": {"Al": 1.81, "U": 5.44}, "method": "Learned potentials made this structure. NEP89 quenched the two films, and PET-MAD relaxed them, and then, with every mass set to 25 u, melted the middle of the stack at 5000 K, held it at 3200 K for 4.5 ps, cooled it to 1400 K in 9 ps and then to 100 K, and relaxed it. r²SCAN at 500 eV (PAW, Γ point, dipole correction) then relaxed it for up to 12 steps, towards 0.12 eV/Å. Atoms tagged 0 stayed where the potentials put them, and those tagged 2 moved as one body. The undoped stacks' and crystalline oxides' values were calculated beforehand in the DFT code, with the same PAW files. A threshold shift is the vacuum step of a blank, which is the same stack with a layer of HfO₂, less this stack's.", "check_against_measurements": "This method missed its check: for six elements, differences between mean shifts were 0.32 V off, where 0.25 was allowed and predicting no change gives 0.44. That supports a large change's direction, and not its size. The other quantities are unchecked. Measured with Al alone, in other stacks: +40 mV for each 10¹⁴/cm² (Suarez-Segovia et al., IEEE Electron Device Letters), and +0.12 V for 0.56 nm of its oxide (Zheng et al., IEEE Transactions on Electron Devices, 2022). No measured shift was compared for U.", "limits": "There is no silicon channel, gate metal or fixed charge, and the layer was put at the interface by hand. The potentials have no explicit long-range electrostatics. PET-MAD's energies favour large dipoles more than r²SCAN's do, so it probably exaggerates differences between layers. The slab's free faces can set its gap. The melt's height is fixed by an assumed volume for each oxide, which the added thickness mostly repeats.", "note": "This is one small glass. Its step scatters from glass to glass by 0.6 to 1.2 V, depending on the layer, so only the mean of many is a prediction. A state's shares are as the DFT code divides it among the atoms, and another division would give other shares.", "zero_of_the_shifts": "The blank only adds HfO₂ to HfO₂, which should shift nothing, yet its vacuum step lies 0.26 ± 0.05 V from that of the stack with no layer, for an unknown cause. So the zero of these shifts is unsure by about that much, and those from the blank were mostly more negative than the measured ones. This layer's mean shift is negative from the blank and positive from the stack with no layer, so the calculation doesn't show which way it moves a threshold.", "threshold_shift_of_all_cells_V": {"mean": -0.113, "standard_error": 0.063, "cells": 118, "mean_from_the_stack_with_no_layer": 0.161}, "r2SCAN": {"vacuum_step_hafnia_less_silica_eV": -0.904, "slab_gap_eV": 1.152, "highest_filled_state_shares": {"O": 0.91, "Si": 0.0, "Hf": 0.05, "U": 0.04, "Al": 0.0}, "lowest_empty_state_shares": {"O": 0.1, "Si": 0.0, "Hf": 0.0, "U": 0.9, "Al": 0.0}, "threshold_shift_V": -0.491, "largest_force_left_eV_per_angstrom": 0.384, "dopants": {"Al": {"effective_coordination_number": 3.98, "oxygen_bond_angstrom": 1.776, "share_of_its_oxygens_on_Si": 0.43, "share_of_its_oxygens_on_Hf": 0.43}, "U": {"effective_coordination_number": 4.32, "oxygen_bond_angstrom": 2.017, "share_of_its_oxygens_on_Si": 0.32, "share_of_its_oxygens_on_Hf": 0.5}}, "Si_O_Si_bridges": 42, "oxygens_on_one_Si": 12, "O_O_bonds": 0}, "structure_from_the_learned_potentials": {"cell_angstrom": [10.5, 10.5, 30.0], "elements": "O O Si O Si O O O O O Si Si O O O O O O O Si O O Si O O O O O Si O O O O Si O Si O Si O O Si O O O Si O O O Si O Si Si Si Si Si O O O O O O O O O Si Si Si Si O Si O Si O O O Hf O O O O O O O Hf Hf O O O O O Hf Hf O O O O O O Hf Hf O O Hf O Hf O O Hf Hf O Hf Hf O O Hf O Hf O O Hf O O O O O O Hf O Hf O O Hf O O O Hf O Hf Hf O O Hf Hf O O O O U O O U Al O O O Al O O O O O O O O O O U O O U U U O", "tags": "11101100100001111100010011001010101110101001101101000000001100000111111121221212111222211121221111211111122112211222122221212222112211121122211211111111111111111111111111111", "positions_angstrom": [[1.38, 3.323, 12.26], [1.005, 6.012, 12.113], [1.119, 0.632, 9.181], [2.556, 7.418, 8.731], [1.887, 4.762, 11.626], [6.027, 3.314, 16.309], [2.048, 0.667, 7.904], [3.734, 3.728, 5.971], [1.304, 9.644, 9.816], [0.396, 8.59, 7.687], [4.088, 7.032, 8.381], [5.14, 9.681, 6.852], [4.251, 5.845, 7.294], [5.987, 1.16, 13.516], [1.579, 1.58, 10.391], [2.955, 0.072, 18.374], [0.273, 7.296, 9.941], [9.579, 7.853, 12.267], [7.866, 5.01, 7.582], [4.957, 4.532, 6.655], [5.914, 10.472, 8.054], [8.139, 10.36, 9.647], [1.022, 4.642, 8.545], [4.654, 8.32, 7.591], [8.944, 2.019, 10.732], [6.155, 8.849, 10.096], [7.579, 8.41, 7.882], [7.849, 2.363, 8.321], [4.658, 2.592, 15.99], [9.134, 9.117, 5.81], [7.376, 0.175, 17.297], [1.551, 3.405, 7.633], [7.173, 4.252, 9.977], [1.189, 8.236, 9.035], [6.358, 1.265, 10.973], [10.256, 6.718, 11.351], [4.84, 7.697, 12.188], [7.139, 3.821, 8.401], [5.312, 5.185, 14.074], [9.204, 5.132, 5.439], [4.377, 4.104, 13.347], [6.347, 9.361, 5.777], [3.873, 10.435, 6.179], [1.874, 4.818, 9.944], [5.539, 0.044, 14.596], [7.524, 7.031, 5.696], [6.994, 6.628, 11.153], [10.199, 1.156, 8.617], [2.306, 0.413, 6.321], [3.291, 4.905, 12.437], [7.704, 5.474, 6.033], [7.001, 9.549, 8.877], [0.225, 5.644, 5.826], [2.143, 3.384, 6.091], [7.676, 8.526, 6.257], [5.615, 3.677, 7.872], [6.231, 4.824, 5.627], [2.024, 1.841, 5.587], [4.828, 6.639, 9.734], [10.11, 3.814, 9.04], [0.423, 7.21, 5.37], [0.58, 5.734, 7.42], [1.295, 9.807, 5.655], [1.266, 4.502, 5.262], [0.193, 8.676, 6.095], [5.677, 7.49, 10.845], [7.726, 5.188, 11.186], [9.317, 2.401, 9.158], [9.278, 5.524, 10.921], [7.91, 0.779, 10.966], [7.625, 4.619, 12.678], [5.323, 1.66, 12.142], [9.19, 6.994, 22.904], [5.777, 2.605, 19.056], [7.44, 9.746, 24.677], [5.693, 8.457, 24.297], [9.494, 6.683, 18.932], [2.195, 4.474, 22.714], [7.475, 8.763, 19.848], [3.944, 2.064, 24.736], [9.269, 0.399, 19.073], [8.067, 4.884, 15.53], [0.318, 6.562, 16.743], [9.196, 3.215, 24.302], [0.442, 0.63, 23.203], [5.698, 4.465, 22.717], [0.446, 2.064, 24.73], [4.207, 6.249, 16.611], [3.908, 3.139, 14.597], [7.442, 5.6, 21.078], [9.191, 8.458, 24.296], [9.147, 9.614, 20.636], [3.938, 9.748, 24.671], [7.442, 7.306, 24.724], [0.62, 1.451, 17.501], [5.614, 0.088, 18.993], [4.108, 3.374, 20.754], [0.738, 5.95, 21.073], [7.442, 5.875, 23.197], [5.502, 9.398, 20.652], [5.214, 7.933, 19.067], [6.864, 9.666, 14.897], [6.078, 4.041, 20.576], [2.614, 4.775, 18.654], [2.092, 7.722, 20.879], [3.939, 7.308, 24.723], [3.942, 4.503, 24.669], [2.183, 4.274, 20.54], [0.263, 1.831, 19.51], [0.438, 9.749, 24.668], [3.94, 5.877, 23.197], [9.459, 0.235, 16.9], [9.021, 8.718, 17.425], [7.446, 2.062, 24.738], [3.943, 0.63, 23.209], [0.444, 4.504, 24.665], [8.859, 6.36, 16.889], [5.696, 9.716, 22.719], [2.193, 6.996, 22.899], [5.696, 3.212, 24.304], [2.195, 1.744, 22.915], [7.432, 0.482, 21.052], [5.692, 6.99, 22.907], [2.308, 7.557, 18.844], [2.19, 9.72, 22.713], [9.194, 4.469, 22.714], [2.195, 3.216, 24.3], [5.695, 1.741, 22.922], [7.35, 1.393, 19.111], [0.159, 0.656, 21.112], [9.193, 1.744, 22.918], [7.444, 0.627, 23.21], [0.894, 9.537, 16.851], [0.358, 8.631, 20.176], [8.347, 4.731, 18.056], [2.191, 8.46, 24.293], [9.449, 0.02, 14.944], [4.041, 1.675, 19.482], [0.441, 5.879, 23.192], [7.447, 4.502, 24.672], [9.186, 9.719, 22.717], [9.072, 5.042, 20.004], [0.451, 7.944, 18.083], [0.443, 7.308, 24.719], [9.063, 7.644, 14.96], [3.786, 1.107, 12.031], [3.839, 8.485, 21.125], [1.763, 1.301, 12.449], [4.881, 0.953, 15.796], [2.949, 7.325, 14.405], [4.023, 6.226, 18.508], [7.678, 3.646, 16.809], [6.681, 7.171, 14.147], [8.213, 10.396, 12.308], [4.946, 8.808, 16.519], [7.099, 5.365, 14.131], [0.69, 10.362, 12.653], [0.123, 3.72, 20.035], [1.987, 1.002, 14.876], [7.921, 3.138, 20.186], [4.348, 9.606, 14.082], [5.18, 3.257, 12.233], [3.569, 2.391, 17.201], [6.925, 7.023, 17.055], [3.452, 5.968, 20.836], [2.14, 2.243, 19.825], [4.716, 7.471, 14.364], [8.506, 2.209, 17.405], [5.647, 5.19, 19.049], [8.647, 9.011, 13.762], [2.424, 0.491, 16.637], [6.561, 8.846, 17.648], [4.248, 0.559, 21.092]]}, "structure_after_r2SCAN": {"cell_angstrom": [10.5, 10.5, 30.0], "elements": "O O Si O Si O O O O O Si Si O O O O O O O Si O O Si O O O O O Si O O O O Si O Si O Si O O Si O O O Si O O O Si O Si Si Si Si Si O O O O O O O O O Si Si Si Si O Si O Si O O O Hf O O O O O O O Hf Hf O O O O O Hf Hf O O O O O O Hf Hf O O Hf O Hf O O Hf Hf O Hf Hf O O Hf O Hf O O Hf O O O O O O Hf O Hf O O Hf O O O Hf O Hf Hf O O Hf Hf O O O O U O O U Al O O O Al O O O O O O O O O O U O O U U U O", "tags": "11101100100001111100010011001010101110101001101101000000001100000111111121221212111222211121221111211111122112211222122221212222112211121122211211111111111111111111111111111", "positions_angstrom": [[1.518, 3.362, 12.254], [0.748, 5.944, 12.123], [1.119, 0.637, 9.18], [2.556, 7.418, 8.731], [1.798, 4.843, 11.609], [6.061, 3.836, 16.095], [2.048, 0.667, 7.904], [3.734, 3.728, 5.971], [1.32, 9.653, 9.812], [0.396, 8.59, 7.687], [4.088, 7.032, 8.381], [5.14, 9.681, 6.852], [4.251, 5.845, 7.294], [6.012, 1.669, 13.319], [1.596, 1.58, 10.389], [2.818, 0.774, 18.326], [0.303, 7.338, 9.982], [9.462, 7.974, 12.218], [7.866, 5.01, 7.582], [4.957, 4.532, 6.655], [5.914, 10.472, 8.054], [8.102, 10.447, 9.599], [1.022, 4.642, 8.545], [4.654, 8.32, 7.591], [8.969, 2.094, 10.698], [6.208, 8.862, 10.113], [7.579, 8.41, 7.882], [7.849, 2.363, 8.321], [4.681, 3.134, 15.786], [9.134, 9.117, 5.81], [7.326, 0.968, 16.911], [1.551, 3.405, 7.633], [7.132, 4.266, 9.973], [1.189, 8.236, 9.035], [6.351, 1.609, 10.772], [10.126, 6.798, 11.326], [4.738, 8.02, 12.123], [7.139, 3.821, 8.401], [5.336, 5.756, 13.785], [9.204, 5.132, 5.439], [4.406, 4.617, 13.143], [6.347, 9.361, 5.777], [3.873, 10.435, 6.179], [1.838, 4.88, 9.935], [5.364, 0.585, 14.323], [7.524, 7.031, 5.696], [6.764, 6.58, 11.295], [10.207, 1.166, 8.606], [2.306, 0.413, 6.321], [3.208, 5.268, 12.291], [7.704, 5.474, 6.033], [7.001, 9.549, 8.877], [0.225, 5.644, 5.826], [2.143, 3.384, 6.091], [7.676, 8.526, 6.257], [5.615, 3.677, 7.872], [6.231, 4.824, 5.627], [2.024, 1.841, 5.587], [4.789, 6.687, 9.759], [10.11, 3.84, 9.029], [0.423, 7.21, 5.37], [0.58, 5.734, 7.42], [1.295, 9.807, 5.655], [1.266, 4.502, 5.262], [0.193, 8.676, 6.095], [5.602, 7.568, 10.852], [7.654, 5.238, 11.162], [9.339, 2.427, 9.123], [9.096, 5.745, 10.721], [7.837, 0.95, 10.839], [7.735, 4.771, 12.698], [5.406, 2.197, 11.924], [9.084, 7.88, 22.591], [5.715, 3.475, 18.791], [7.334, 10.633, 24.364], [5.587, 9.344, 23.984], [9.242, 7.506, 18.826], [2.088, 5.36, 22.401], [7.356, 9.649, 19.569], [3.838, 2.95, 24.423], [9.179, 1.166, 18.767], [7.992, 5.598, 15.42], [0.126, 7.132, 16.735], [9.09, 4.102, 23.989], [0.336, 1.516, 22.89], [5.592, 5.352, 22.404], [0.34, 2.95, 24.418], [4.341, 6.836, 16.077], [3.976, 3.654, 14.39], [7.272, 6.476, 20.783], [9.085, 9.345, 23.983], [9.065, 10.425, 20.347], [3.831, 10.634, 24.359], [7.335, 8.193, 24.411], [0.642, 2.052, 17.167], [5.544, 0.948, 18.643], [3.992, 4.257, 20.452], [0.601, 6.767, 20.753], [7.336, 6.761, 22.884], [5.44, 10.297, 20.385], [5.168, 8.767, 18.825], [6.471, 9.994, 14.781], [5.942, 4.951, 20.274], [2.632, 5.725, 18.306], [2.073, 8.611, 20.612], [3.833, 8.195, 24.41], [3.836, 5.39, 24.356], [2.087, 5.174, 20.203], [0.19, 2.651, 19.134], [0.332, 10.636, 24.355], [3.834, 6.763, 22.884], [9.423, 0.893, 16.653], [8.938, 9.462, 17.241], [7.34, 2.948, 24.425], [3.837, 1.516, 22.896], [0.338, 5.391, 24.352], [8.639, 7.092, 16.823], [5.59, 10.603, 22.406], [2.087, 7.883, 22.586], [5.59, 4.098, 23.991], [2.089, 2.63, 22.602], [7.33, 1.331, 20.751], [5.586, 7.877, 22.594], [2.242, 8.416, 18.548], [2.084, 10.606, 22.401], [9.088, 5.355, 22.401], [2.089, 4.102, 23.987], [5.589, 2.627, 22.609], [7.308, 2.281, 18.904], [0.06, 1.534, 20.773], [9.087, 2.631, 22.605], [7.338, 1.514, 22.898], [0.826, 10.13, 16.605], [0.274, 9.442, 19.936], [8.113, 5.494, 17.961], [2.085, 9.347, 23.98], [9.178, 0.394, 14.72], [3.942, 2.58, 19.195], [0.335, 6.765, 22.879], [7.341, 5.389, 24.359], [9.08, 10.606, 22.404], [8.998, 5.847, 19.915], [0.287, 8.621, 17.935], [0.336, 8.195, 24.406], [9.166, 8.154, 14.92], [3.861, 1.67, 11.776], [3.793, 9.373, 20.851], [1.987, 1.321, 12.401], [4.85, 1.491, 15.579], [2.943, 7.923, 14.168], [3.943, 7.2, 18.032], [7.64, 4.365, 16.656], [6.862, 7.676, 13.862], [7.954, 10.545, 12.186], [4.396, 9.517, 16.485], [7.129, 5.873, 13.902], [0.569, 10.723, 12.605], [0.034, 4.531, 19.695], [2.051, 1.396, 14.714], [7.784, 3.965, 20.052], [4.128, 10.25, 13.727], [5.26, 3.788, 12.026], [3.575, 2.954, 16.984], [6.733, 7.958, 16.741], [3.32, 6.859, 20.568], [2.05, 3.155, 19.442], [4.718, 8.052, 14.268], [8.578, 3.009, 17.283], [5.404, 6.079, 18.712], [8.519, 9.288, 13.635], [2.46, 0.94, 16.521], [6.345, 9.778, 17.351], [4.189, 1.444, 20.774]]}, "run_times": ["melt and quench of 2 cells with the learned potential PET-MAD, 64 runs (173 atoms): 2,999 to 6,741 s each on 4 vCPUs (AMD EPYC, Intel Xeon).", "r²SCAN relaxation, 126 runs (173 atoms): 633 to 6,068 s each on 16 vCPUs (AMD EPYC, Intel Xeon).", "HSE06 single point, 4 runs (173 atoms): 687 to 966 s each on 16 vCPUs (AMD EPYC, Intel Xeon)."]}